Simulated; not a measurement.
{"formula": "ZrIr3B4", "space_group": "P6_3/m", "property": "orbital make-up of the electronic states", "method": {"name": "r²SCAN, with Löwdin's projections of the states", "program": "our DFT code", "known_error": "In our tests on 61 crystals, our DFT code and VASP agreed within 0.05 eV on a centre and 1 point on a share nine times in ten, but another choice of orbitals often changes a share by 10 to 60% of itself, and typically moves a centre by 0.1 eV, or by 0.3 for an early metal's d and 0.7 for a metal's p."}, "notes": ["Our DFT code projects the states on free atoms' orbitals, made orthogonal by Löwdin's method, and our own script averages over energy, so counts and shares are approximate.", "A shell's centre is the mean energy of the middle 80% of its filled states, over all its element's atoms, and its marks are the means around their 10% and 90% points. Its count includes its share of the bonds, so a formally empty shell has one too.", "Energies are from the Fermi level, and states are counted down to −12 eV, or −17 for Zr 4d and B 2p. A shell may have gaps between its marks, so its centre is a mean and needn't be a level. Weight in a distant band can pull a mark far out, and the centre too.", "Densities of states are of both spins, and are converged to about 5%, except beside narrow peaks and in dips. Those at the Fermi level are averaged over about 0.1 eV, so beside a steep edge they take in its tail.", "The rest of the states lies in shells that aren't named, such as most elements' outer s, or in no orbital, as between the atoms. Most metals' empty p shells aren't projected on, so their neighbours' counts and shares take in part of that weight.", "These states are calculated without spin–orbit coupling, which would split Ir 5d."], "values": {"filled_shells": {"Zr 4d": {"electrons_per_atom": 3.0, "centre_eV": -4.45, "lower_mark_eV": -9.6, "upper_mark_eV": -1.1}, "Ir 5d": {"electrons_per_atom": 7.8, "centre_eV": -4.58, "lower_mark_eV": -7.9, "upper_mark_eV": -2.1}, "B 2p": {"electrons_per_atom": 2.5, "centre_eV": -5.72, "lower_mark_eV": -9.6, "upper_mark_eV": -2.1}}, "states_at_the_fermi_level_per_eV_per_atom": 0.32, "mean_states_per_eV_per_atom_in_ranges_from_the_fermi_level": {"−1.5 to 0 eV": 0.19, "−0.3 to 0 eV": 0.22, "0 to 0.3 eV": 0.31, "0 to 1.5 eV": 0.45}, "shares_at_the_fermi_level_percent": {"Ir 5d": 40, "B 2p": 25, "Zr 4d": 25, "the rest": 10}, "states_at_the_fermi_level_per_eV_per_atom_of_its_element": {"Zr 4d": 0.64, "Ir 5d": 0.34, "B 2p": 0.16}}, "structure": {"cell": {"a": 7.585, "c": 3.527}, "sites": [["Zr", "2c", "1/3", "2/3", 0.25], ["Ir", "6h", 0.3309, 0.074, 0.25], ["B", "2b", 0, 0, 0], ["B", "6h", 0.4474, 0.3967, 0.25]], "relaxed_in": "r²SCAN", "starting_structure": "a calculated one from the Materials Project"}, "ground_state": {"method": "r²SCAN", "program": "our DFT code", "energy_above_hull_meV_per_atom": 4, "magnetic_order": "none"}, "notes_on_the_results": {"notes": ["Within 1.5 eV of the Fermi level the density of states, per eV and atom and averaged over about 0.1 eV, is highest (0.64) at +1.05 eV. Within 1.5 eV of the Fermi level it is lowest (0.13) at −0.40 eV."]}, "run_times": {"this_property": ["Our DFT code, r²SCAN single point with density of states (16 atoms, 360 k-points, 1,900-point k-mesh for the density of states): 20 s on 16 vCPUs (AMD EPYC)."]}}